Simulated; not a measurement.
{"formula": "Ce4RhBr5", "space_group": "C2/m", "property": "orbital make-up of the electronic states", "method": {"name": "r²SCAN+U (U = 1 eV on Ce), with Löwdin's projections of the states", "program": "dft", "known_error": "We haven't tested it with a U on an f shell, and without a U another choice of orbitals often changes a share by 10 to 60% of itself, and typically moves a centre by 0.1 eV, or by 0.3 for an early metal's d and 0.7 for a metal's p."}, "notes": ["The DFT code projects the states on free atoms' orbitals, made orthogonal by Löwdin's method, and our own script averages over energy, so counts and shares are approximate.", "A shell's centre is the mean energy of the middle 80% of its filled states, over all its element's atoms, and its marks are the means around their 10% and 90% points. Its count includes its share of the bonds, so a formally empty shell has one too.", "Energies are from the Fermi level, and states are counted down to −12 eV, or −17 for Ce 5d and Br 4p. A shell may have gaps between its marks, so its centre is a mean and needn't be a level. Weight in a distant band can pull a mark far out, and the centre too.", "The U lowers the filled states of the shell that it acts on and raises the empty ones, so these figures depend on its size.", "Densities of states are of both spins, and are converged to about 5%, except beside narrow peaks and in dips. Those at the Fermi level are averaged over about 0.1 eV, so beside a steep edge they take in its tail.", "The rest of the states lies in shells that aren't named, such as most elements' outer s, or in no orbital, as between the atoms. Most metals' empty p shells aren't projected on, so their neighbours' counts and shares take in part of that weight.", "The d shell of Ce is wide enough to take in part of the neighbours' states, so its weight in the filled states and at the Fermi level can be too high.", "These states are calculated without spin–orbit coupling, which would split Br 4p and Ce 4f.", "The remaining notes are on the crystal's structure and ground state.", "r²SCAN+U can choose the wrong magnetic order, or give one to a crystal that really has none."], "caution": "The crystal's structure or ground state is in some doubt; see the notes after the results.", "structure": {"cell": {"a": 18.615, "b": 3.999, "c": 8.788, "beta": 100.17}, "sites": [["Ce", "4i", 0.1696, 0, 0.0572], ["Ce", "4i", 0.4964, 0, 0.7806], ["Rh", "2a", 0, 0, 0], ["Br", "2c", 0, 0, 0.5], ["Br", "4i", 0.3326, 0, 0.6803], ["Br", "4i", 0.337, 0, 0.2143]], "relaxed_in": "r²SCAN+U (U = 1 eV on Ce)", "starting_structure": "a calculated one from the Alexandria database"}, "values": {"filled_shells": {"Ce 5d": {"electrons_per_atom": 1.9, "centre_eV": -2.79, "lower_mark_eV": -7.2, "upper_mark_eV": -0.3}, "Ce 4f": {"electrons_per_atom": 1.2, "centre_eV": -1.18, "lower_mark_eV": -2.3, "upper_mark_eV": -0.8}, "Rh 4d": {"electrons_per_atom": 8.3, "centre_eV": -2.77, "lower_mark_eV": -3.3, "upper_mark_eV": -2.5}, "Br 4p": {"electrons_per_atom": 5.3, "centre_eV": -4.88, "lower_mark_eV": -5.7, "upper_mark_eV": -4.1}}, "states_at_the_fermi_level_per_eV_per_atom": 0.31, "mean_states_per_eV_per_atom_in_ranges_from_the_fermi_level": {"−1.5 to 0 eV": 0.54, "−0.3 to 0 eV": 0.35, "0 to 0.3 eV": 0.44, "0 to 1.5 eV": 1.45}, "shares_at_the_fermi_level_percent": {"Ce 5d": 69, "Ce 4f": 10, "Br 4p": 4, "Rh 4d": 2, "the rest": 15}, "states_at_the_fermi_level_per_eV_per_atom_of_its_element": {"Ce 5d": 0.54, "Ce 4f": 0.081, "Rh 4d": 0.054, "Br 4p": 0.023}}, "ground_state": {"method": "r²SCAN+U", "program": "dft", "energy_above_hull_meV_per_atom": 29, "magnetic_order": "ferrimagnetic"}, "notes_on_the_results": {"notes": ["Within 1.5 eV of the Fermi level the density of states, per eV and atom and averaged over about 0.1 eV, is highest (3.13) at the upper end of that range. Within 1.5 eV of the Fermi level it is lowest (0.21) at −0.80 eV.", "The remaining notes are on the crystal's structure and ground state.", "Relaxing the crystal in its magnetic order failed or led to another order, so its structure is not its own minimum.", "The electrons with a U may settle in several states, and this is the lowest that a search found in this cell.", "The crystal comes out as a metal with its U, which suits insulators: a U favours moments, and an order of charges or orbitals that would open a gap can be missed."]}, "run_times": {"this_property": ["r²SCAN+U single point with density of states (10 atoms, 324 k-points, 2,312-point k-mesh for the density of states, spin-polarised): 12 min on 16 vCPUs (Intel Xeon)."]}}